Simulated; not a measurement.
{"formula": "La3NbO7", "space_group": "Pnma", "property": "electronic permittivity and Born charges", "method": {"name": "HSE06 perturbation theory, with the ions held, on the structure from r²SCAN", "program": "dft", "known_error": "In our tests of HSE06 on 19 crystals without moments, the electronic permittivity was typically 2% from the measured one, and at worst 35% too low."}, "notes": ["Those differ slightly, which adds to the error of any difference between the runs, and can by itself fail a check.", "The indices and the reflectance, at normal incidence, hold well below the gap and above the vibrations, and the polarisability is by Clausius and Mossotti's relation. A single permittivity is a mean over directions, and the single index and the reflectance follow from the mean electronic permittivity. The principal indices are listed lowest first, and the birefringence is their spread.", "Tensors have x along a and y in the plane of a and b, and a Born tensor is that of the atom at its site's listed position, with a row for each direction of the field. An element's sites are numbered in the structure's order.", "The structure's stability wasn't tested in HSE06.", "The remaining notes are on the crystal's structure and ground state.", "In a wide-gap oxide of Ti, V, Nb, Ta, Mo or W, the gap in r²SCAN is typically 0 to 15% below the measured edge of absorption, by our tests."], "caution": "Some of these results are doubtful; see the notes after them.", "structure": {"cell": {"a": 7.763, "b": 11.172, "c": 7.681}, "sites": [["La", "4c", 0.0077, 0.25, 0.2191], ["La", "8d", 0.2491, 0.524, 0.0488], ["Nb", "4c", 0.506, 0.25, 0.752], ["O", "4c", 0.246, 0.25, 0.6804], ["O", "8d", 0.0332, 0.1291, 0.9472], ["O", "8d", 0.0399, 0.6189, 0.4108], ["O", "8d", 0.2534, 0.1187, 0.2745]], "relaxed_in": "r²SCAN", "starting_structure": "a measured one from the Crystallography Open Database"}, "values": {"electronic_permittivity": 4.27, "refractive_index": 2.07, "principal_refractive_indices": [2.054, 2.057, 2.089], "birefringence": 0.035, "reflectance_below_the_gap": 0.121, "electronic_polarisability_Å3_per_formula_unit": 20.7, "electronic_permittivity_tensor": [[4.23, 0, 0], [0, 4.36, 0], [0, 0, 4.22]], "born_charges_e": [{"site": "La1", "mean": 4.05, "tensor": [[4.49, 0, 0.27], [0, 3.73, 0], [0.09, 0, 3.92]]}, {"site": "La2", "mean": 4.24, "tensor": [[3.92, 0.06, -0.02], [-0.02, 4.69, -0.19], [0.06, -0.09, 4.11]]}, {"site": "Nb", "mean": 6.77, "tensor": [[7.04, 0, 0.9], [0, 6.66, 0], [-0.07, 0, 6.61]]}, {"site": "O1", "mean": -2.87, "tensor": [[-5.27, 0, 0.28], [0, -1.83, 0], [0.16, 0, -1.52]]}, {"site": "O2", "mean": -2.75, "tensor": [[-2.26, 0.26, -0.17], [0.14, -2.93, 0.88], [-0.15, 0.88, -3.05]]}, {"site": "O3", "mean": -2.69, "tensor": [[-2.29, 0.43, -0.22], [0.34, -3.2, 1.39], [-0.22, 1.42, -2.58]]}, {"site": "O4", "mean": -2.77, "tensor": [[-2.5, 0, -0.17], [-0.02, -2.83, 0.01], [-0.31, -0.11, -2.99]]}]}, "ground_state": {"method": "r²SCAN", "program": "dft", "energy_above_hull_meV_per_atom": 0, "magnetic_order": "none"}, "notes_on_the_results": {"notes": ["The field's k-mesh was a little too coarse. So HSE06's response is corrected by two thirds of the change that r²SCAN shows from that mesh to a converged one, since HSE06's electronic permittivity changed by about that share in our tests. Uncorrected, the mean electronic permittivity is 4.21."]}, "run_times": {"this_property": ["HSE06 single point (44 atoms, 4 k-points): 25 s on 16 vCPUs (AMD EPYC).", "HSE06 DFPT permittivity and Born charges with their ground state (44 atoms, 4 k-points): 29 min on 16 vCPUs (AMD EPYC).", "r²SCAN DFPT permittivity and Born charges with their ground state (44 atoms, 4 k-points): 2.8 min on 16 vCPUs (AMD EPYC).", "r²SCAN DFPT permittivity and Born charges with their ground state (44 atoms, 18 k-points, 18-point k-mesh for the density and further k-points of its own for the field's response): 80 s on 16 vCPUs (AMD EPYC).", "Together these used 8.9 vCPU-hours."]}}